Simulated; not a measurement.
{"formula": "ZnIn2Te3Se", "space_group": "P1", "property": "refractive index and optical absorption", "method": {"name": "r²SCAN+rVV10 by independent particles, moved to HSE06's gap, without excitons, local fields, phonons or spin–orbit coupling", "program": "dft", "known_error": "In our tests on 54 crystals with direct gaps over 1.2 eV, it missed the refractive index measured below the gap by 3% on average, while Abbe numbers were about a quarter too high, and absorption near the edge was often only half the measured."}, "notes": ["If p, d or f levels of Te form a band edge, spin–orbit coupling mixes them, which can shrink the spread between polarisations.", "The onsets share the error of HSE06's gap. In our tests on 150 semiconductors to which it gave 1 to 4 eV, HSE06 missed the measured gap by 0.3 eV on average, and was up to about 1 eV too narrow in ionic ones.", "The remaining notes are on the crystal's structure and ground state.", "The gap in r²SCAN+rVV10 is typically 20 to 30% too narrow, by our tests.", "With spin–orbit coupling a gap in r²SCAN+rVV10 is usually too narrow, so it needn't be nearer the real one than the gap without."], "caution": "Some of these results are doubtful; see the notes after them.", "structure": {"cell": {"a": 6.047, "b": 6.06, "c": 7.409, "alpha": 65.96, "beta": 65.98, "gamma": 89.43}, "sites": [["Zn", "1a", 0, 0, 0], ["In", "1a", 0.2355, 0.7572, 0.4841], ["In", "1a", 0.4818, 0.5195, 0.9975], ["Te", "1a", 0.393, 0.3567, 0.7263], ["Te", "1a", 0.6425, 0.1416, 0.2621], ["Te", "1a", 0.8585, 0.9348, 0.7283], ["Se", "1a", 0.0877, 0.6283, 0.247]], "relaxed_in": "r²SCAN+rVV10", "starting_structure": "a calculated one from the Open Quantum Materials Database"}, "values": {"refractive_index_at_long_wavelengths": 2.87, "electronic_permittivity": 8.25, "refractive_index_at_589_nm": 3.37, "refractive_index_at_589_nm_by_polarisation": {"at 54° from a": 3.27, "at 8° from c": 3.4, "at 39° from b": 3.45}, "birefringence_at_long_wavelengths": 0.108, "birefringence_at_589_nm": 0.178, "abbe_number": null, "onset_of_direct_absorption_at_1_per_μm_eV": 1.72, "onset_above_band_gap_eV": 0.07, "onset_of_direct_absorption_at_10_per_μm_eV": 2.49, "direct_absorption_at_589_nm_per_μm": 3.9, "efficiency_of_an_ideal_solar_cell_0.5_μm_thick_by_direct_absorption_percent": 26.7}, "ground_state": {"method": "r²SCAN+rVV10", "program": "dft", "energy_above_hull_meV_per_atom": 9, "magnetic_order": "none"}, "notes_on_the_results": {"notes": ["Every transition is moved up by 0.37 eV, which makes the least direct gap 1.65 eV, as in HSE06. That is also its band gap.", "The transition across r²SCAN+rVV10's least direct gap, at Γ, is allowed: its Kane energy 2|p|²/m is 3.08 eV, as a mean over polarisations. Another strong transition lies only 0.04 eV higher, and isn't counted.", "Some polarisation reaches 1 per μm at 1.68 eV, and at 1.96 eV all of them do, a spread of 0.29 eV. The first polarisation lies at 45° from b and the last at 53° from b, 90° apart.", "Up to 9 eV, the mean ε₂, smoothed, has peaks of 8.1 at 3.1 eV and 13 at 5.0 eV.", "Light of 589 nm lies above the direct gap, so the index there is the real part of a complex one, which we haven't tested and which can change fast with the wavelength. The mean index rises by 0.4661 from 656 to 486 nm, for an Abbe number of 5.1, which doesn't count, since the crystal absorbs at or near those wavelengths.", "Sunlight (AM1.5G) offers 24.2 mA/cm² above the band gap of 1.65 eV, of which a film 500 nm thick on a mirror, with no reflection at its front, absorbs 21.6. With only the radiative loss of a perfect absorber with that gap, a film's efficiency would be 26.7%.", "Spin–orbit coupling, which is left out, narrows the least direct gap by 0.25 eV, and may move the onsets by as much. The absorption at 589 nm could then be much stronger."]}, "run_times": {"this_property": ["HSE06 single point with band energies (7 atoms, 100 k-points, bands at 3 k-points): 33 s on 32 vCPUs (AMD EPYC).", "r²SCAN+rVV10 single point with independent-particle optics, 2 runs (7 atoms, 96 k-points): 56 s (1 k-point for the optics, 12 empty bands) and 16 min (40 empty bands) on 4 vCPUs (AMD EPYC).", "Together these used 84 vCPU-minutes."]}}